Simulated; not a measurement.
{"formula": "NbVCo2Ge2", "space_group": "Pm", "property": "spin–orbit splittings at the band edges", "method": {"name": "r²SCAN with spin–orbit coupling", "program": "dft", "known_error": "In our tests on 11 semiconductors with no atom heavier than tellurium, r²SCAN's split-off energies were typically 5% under the measured ones (in Carrier and Wei, arXiv:cond-mat/0403409), while its gaps are usually too narrow, and its spin splittings have had only one test against measurement (Sakano et al., arXiv:1205.3005)."}, "notes": ["The bands, and so the gap, were made self-consistent with spin–orbit coupling, with no atom moved.", "Coordinates of k are in the reciprocal axes of the conventional cell.", "The remaining notes are on the crystal's structure and ground state.", "r²SCAN puts the magnetic metals Cr, Fe and Co too low in energy beside many of their compounds, so one that has been made can seem unstable, most of all where that element is among its competing phases.", "In an intermetallic compound, boride, carbide or silicide of a transition metal, the gap in r²SCAN can be too wide as well as too narrow."], "structure": {"cell": {"a": 7.884, "b": 3.943, "c": 11.825, "beta": 109.45}, "sites": [["Nb", "1a", 0, 0, 0], ["Nb", "1a", 0.2496, 0, 0.4972], ["Nb", "1a", 0.5022, 0, 0.0009], ["Nb", "1b", 0.1238, 0.5, 0.747], ["V", "1a", 0.7498, 0, 0.4989], ["V", "1b", 0.3763, 0.5, 0.251], ["V", "1b", 0.6264, 0.5, 0.7488], ["V", "1b", 0.8759, 0.5, 0.2503], ["Co", "1a", 0.0541, 0, 0.6192], ["Co", "1a", 0.3168, 0, 0.1299], ["Co", "1a", 0.5677, 0, 0.6243], ["Co", "1a", 0.8153, 0, 0.131], ["Co", "1b", 0.1865, 0.5, 0.3692], ["Co", "1b", 0.4427, 0.5, 0.8715], ["Co", "1b", 0.6865, 0.5, 0.3745], ["Co", "1b", 0.9309, 0.5, 0.872], ["Ge", "1a", 0.1257, 0, 0.2491], ["Ge", "1a", 0.3805, 0, 0.7473], ["Ge", "1a", 0.6276, 0, 0.2546], ["Ge", "1a", 0.8692, 0, 0.7465], ["Ge", "1b", 0.2523, 0.5, 0.0024], ["Ge", "1b", 0.5058, 0.5, 0.4993], ["Ge", "1b", 0.7518, 0.5, 0.0024], ["Ge", "1b", 0.9924, 0.5, 0.4937]], "relaxed_in": "r²SCAN", "starting_structure": "a calculated one from the Open Quantum Materials Database"}, "values": {"r²SCAN_gap_without_the_coupling_eV": 0.94, "r²SCAN_gap_with_the_coupling_eV": 0.93, "valence_top_at": "zone-boundary point k = (0, 0.5, 0)", "conduction_bottom_at": "zone-boundary point k = (0, 0.5, 0.5)", "valence_spin_splitting_meV": 0, "valence_spin_splitting_coefficient_α_eV_Å": "under 0.05", "conduction_spin_splitting_meV": 0, "conduction_spin_splitting_coefficient_α_eV_Å": "under 0.05"}, "ground_state": {"method": "r²SCAN", "program": "dft", "energy_above_hull_meV_per_atom": 15, "magnetic_order": "none"}, "notes_on_the_results": {"notes": ["Without the coupling, neither edge is a threefold level that lies clear of the other bands, so no split-off energy is given.", "Spins at the valence edge: the band's two branches lie within 1 meV of each other. Near the zone-boundary point k = (0, 0.5, 0) they have no splitting that is linear in k, or one with a coefficient under 0.05 eV Å. The fit gives about 0.012, which is too small to be resolved here.", "Spins at the conduction edge: the band's two branches lie within 1 meV of each other. Near the zone-boundary point k = (0, 0.5, 0.5) they have no splitting that is linear in k, or one with a coefficient under 0.05 eV Å. The fit gives about 0.006, which is too small to be resolved here."]}, "run_times": {"this_property": ["r²SCAN+SOC single point with band energies (24 atoms, 24 k-points, with a search for the band edges over many further k-points): 3.4 min on 16 vCPUs (AMD EPYC)."]}}